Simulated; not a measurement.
{"formula": "TlCoCl3", "space_group": "Pbca", "property": "relaxed structure and formation energy", "method": {"name": "r²SCAN+U (U = 2.3 eV on Co)", "program": "our DFT code", "known_error": "On oxides and halides with a U in our tests, it missed measured formation enthalpies by 0.03 eV per atom and volumes by 1% on average. Its competing phases and elements may have used any of our builds. Put on one zero, their energies agreed within 0.13 meV per atom in nine of ten, but about one magnetic run in fifty ended in another state."}, "notes": ["A learned potential took the relaxation's first steps, and DFT finished it. No distortion of lower symmetry was looked for, except any that an order of spins or orbitals brings, so the crystal may be unstable against one.", "The values with spin–orbit coupling rest on a further run, with no atom moved and the spins started along c. All the others leave it out. In our tests on six compounds, our DFT code and VASP differed by 0.01 eV per atom on average in the coupling's effect on the formation energy.", "The hull is built from a list of measured and predicted phases of these elements, in the same method. Most of those were relaxed by a learned potential and then loosely by DFT, which in a few left the potential's cell as it was.", "The energies of the metals with a U, and of O₂, F₂ and Cl₂, each have a shift that is fitted to measured formation enthalpies.", "A label such as Cl1 counts that element's sites, in the structure's order.", "The formation energy is relative to hcp Tl, Co's fitted energy and Cl₂'s fitted energy.", "In our tests on five chlorides and bromides, the gap in r²SCAN with a U was up to 1.5 eV too narrow.", "r²SCAN+U can choose the wrong magnetic order, or give one to a crystal that really has none."], "caution": "Some of these results are doubtful; see the notes after them.", "structure": {"cell": {"a": 6.058, "b": 13.745, "c": 11.994}, "sites": [["Tl", "8c", 0.2437, 0.1272, 0.0823], ["Co", "8c", 0.0647, 0.6227, 0.7497], ["Cl", "8c", 0.1828, 0.0009, 0.8285], ["Cl", "8c", 0.1832, 0.1223, 0.5888], ["Cl", "8c", 0.1835, 0.2452, 0.8279]], "relaxed_in": "r²SCAN+U (U = 2.3 eV on Co)", "before_relaxation": {"source": "a calculated one from the Materials Project", "space_group": "Pbca", "cell": {"a": 5.936, "b": 13.785, "c": 11.959}, "sites": [["Tl", "8c", 0.245, 0.1249, 0.0823], ["Co", "8c", 0.0439, 0.6248, 0.75], ["Cl", "8c", 0.2039, 0.004, 0.8317], ["Cl", "8c", 0.2047, 0.1242, 0.5896], ["Cl", "8c", 0.2051, 0.2457, 0.8311]]}}, "values": {"formation_energy_eV_per_atom": -1.126, "energy_above_hull_meV_per_atom": 0, "band_gap_eV": 3.17, "gap_is_direct": false, "least_direct_gap_eV": 3.19, "density_g_per_cm3": 4.92, "volume_Å3_per_atom": 24.97, "magnetic_order": "antiferromagnetic", "kind_of_order_is_decided_in_this_method": true, "net_moment_μB_per_formula_unit": 0.0, "formation_energy_with_spin_orbit_eV_per_atom": -1.087, "band_gap_with_spin_orbit_eV": 3.16, "dimensions_of_bonding": 3, "is_polar": false, "nearest_neighbours_Å": {"Co–Cl": 2.44, "Tl–Cl": 3.3}, "neighbours": {"Tl": "9 Cl at 3.30 to 3.52 Å [3 more Cl at 3.97 to 4.04 Å]", "Co": "6 Cl (2 at 2.44, 1 at 2.45 and 3 at 2.46 Å) [CoCl₆ octahedron, angles 85 to 95°]", "Cl1": "2 Co at 2.44 and 2.46 Å (76° apart) and 3 Tl (1 at 3.30, 1 at 3.47 and 1 at 3.52 Å)", "Cl2": "2 Co at 2.45 and 2.46 Å (76° apart) and 3 Tl (1 at 3.36 and 2 at 3.46 Å)", "Cl3": "2 Co at 2.44 and 2.46 Å (76° apart) and 3 Tl (1 at 3.37, 1 at 3.45 and 1 at 3.47 Å)"}, "shortest_distances_of_other_pairs_Å": {"Co–Co": 3.03}, "lowest_mixture_of_other_formulas": [{"formula": "Tl3CoCl5", "space_group": "I4/mcm", "share_of_atoms": 0.6, "formation_energy_eV_per_atom": -1.156, "structure_is_from": "the Materials Project"}, {"formula": "CoCl2", "space_group": "R-3m", "share_of_atoms": 0.4, "formation_energy_eV_per_atom": -1.074, "structure_is_from": "the Materials Project"}], "energy_above_that_mixture_meV_per_atom": -3}, "measured": ["The measured magnetic order is antiferromagnetic, in an up-up-down-down pattern, by neutron diffraction, at low temperature (quoted by Oosawa et al., arXiv:cond-mat/0511179, 2005).", "The measured Néel temperature is 29.5 K, from magnetisation measurements (quoted by Oosawa et al., arXiv:cond-mat/0511179, 2005).", "A real order can be non-collinear, or repeat over a longer distance than any of the few arrangements that are calculated."], "notes_on_the_results": {"notes": ["Through its 9 Cl, Tl shares faces with 3 Co, edges with 6 Tl and 3 Co, and corners with 6 Tl and 3 Co. Through its 6 Cl, Co shares faces with 3 Tl and 2 Co, edges with 3 Tl, and corners with 3 Tl.", "Another structure of this formula, one built by analogy with a form of TlMnCl₃, in space group Pnma, lies 1 meV per atom below the crystal, which counts as a tie, and its volume is about 3% smaller.", "The relaxed crystal is itself among the listed phases, one from the Materials Project, and the Materials Project or the COD lists a sample in its space group.", "Occupations of the d shells' natural orbitals, out of 1 for each spin, with U = 2.3 eV on Co: Co, majority 1.00 × 5 and minority 1.00, 0.99, 0.14 × 2, 0.04.", "The electrons with a U may settle in several states, and this is the lowest that a search found in this cell.", "The band gap is indirect, from a point near k = (0.07, 0.17, 0.5) to a point near k = (0.31, 0, 0). The least direct gap lies at a point near k = (0.11, 0.08, 0.48). Here k is in the reciprocal axes of the conventional cell."]}, "run_times": {"relaxation_and_ground_state": ["The learned potential PET-OMat, first guess at the structure, which DFT may not use (40 atoms): 14 s on 4 vCPUs (AMD EPYC).", "Our DFT code, r²SCAN+U single point, 39 runs (spin-polarised): from 10 s (40 atoms, 6 k-points, light settings) to 41 s (40 atoms, 12 k-points, light settings) on 16 vCPUs (AMD EPYC), summing to 18 min.", "Our DFT code, r²SCAN+U single point (40 atoms, 12 k-points, light settings): 24 s on 4 vCPUs (AMD EPYC).", "Our DFT code, r²SCAN+U search for the lowest filling of the orbitals, with its SCF unconverged (40 atoms, 4 k-points, spin-polarised, light settings): 5.9 min on 4 vCPUs (AMD EPYC).", "Our DFT code, r²SCAN+U relaxation, 5 runs (40 atoms, spin-polarised): from 54 s (40 k-points, 2 steps) to 3.7 min (40 k-points, 4 steps) on 16 vCPUs (AMD EPYC), summing to 9.1 min.", "Our DFT code, r²SCAN+U search for the lowest filling of the orbitals (40 atoms, 4 k-points, spin-polarised, light settings): 60 s on 4 vCPUs (AMD EPYC).", "Our DFT code, r²SCAN+U single point with band energies, 6 runs (40 atoms, spin-polarised): from 36 s (8 k-points, bands at 18 k-points) to 86 s (40 k-points, bands at 45 k-points) on 16 vCPUs (AMD EPYC), summing to 6.8 min.", "Our DFT code, r²SCAN+U+SOC single point with band energies (40 atoms, 8 k-points, bands at 18 k-points): 2.0 min on 16 vCPUs (AMD EPYC).", "Together these used 10 vCPU-hours."]}}